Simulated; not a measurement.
{"formula": "Sr2Fe3O3Se2", "space_group": "Pbam", "property": "band gap and magnetic moments under pressure", "method": {"name": "r²SCAN, from cells of slightly less and more volume with the shape and atoms relaxed, at 0 K", "program": "dft", "known_error": "In our tests of r²SCAN on nine mostly stiff crystals without moments, the gap's dE/d ln V was on average 1.0 eV from the measured one and its dE/dP 7 meV per GPa, though a soft crystal's error per GPa can be many times that, and those tests say nothing of a magnet's slopes."}, "notes": ["The remaining notes are on the crystal's structure and ground state.", "r²SCAN can choose the wrong magnetic order, or give one to a crystal that really has none.", "r²SCAN puts the magnetic metals Cr, Fe and Co too low in energy beside many of their compounds, so this crystal's energy above the hull may be too high."], "caution": "The crystal's structure or ground state is in some doubt; see the notes after the results.", "structure": {"cell": {"a": 7.81, "b": 10.266, "c": 3.947}, "sites": [["Sr", "4g", 0.0914, 0.3493, 0], ["Fe", "2a", 0, 0, 0], ["Fe", "4h", 0.2435, 0.5868, 0.5], ["O", "2d", 0, 0.5, 0.5], ["O", "4g", 0.2329, 0.0824, 0], ["Se", "4h", 0.0988, 0.8348, 0.5]], "relaxed_in": "r²SCAN", "starting_structure": "a calculated one from the Open Quantum Materials Database"}, "values": {"gap_slope_with_pressure_meV_per_GPa": -26.2, "gap_slope_with_log_volume_eV": 2.05, "least_direct_gap_slope_with_log_volume_eV": 1.98, "log_moment_slope_with_log_volume": 0.1, "hydrostatic_bulk_modulus_GPa": 78.3}, "ground_state": {"method": "r²SCAN", "program": "dft", "energy_above_hull_meV_per_atom": 101, "band_gap_eV": 0.91, "magnetic_order": "antiferromagnetic"}, "notes_on_the_results": {"notes": ["With 2% less and more volume (steps of 0.02 in ln V), and the shape and atoms relaxed, in the same magnetic order, the pressure changes by +1.66 and −1.48 GPa, which is a bulk modulus of 78.3 GPa. Each 1% of volume changes a by 0.38%, b by 0.58% and c by 0.04%.", "The r²SCAN gap changes by −42 meV when squeezed and by +40 meV when stretched, so dE/d ln V is 2.05 eV and dE/dP is −26.2 meV per GPa.", "The least direct gap changes by −41 meV when squeezed and by +38 meV when stretched, so its dE/d ln V is 1.98 eV and its dE/dP is −25.3 meV per GPa.", "The integral of the spin density's size, which is 1.11 μB per atom, changes by −0.21% when squeezed and by +0.20% when stretched, so d ln m/d ln V is 0.10.", "The remaining notes are on the crystal's structure and ground state.", "In its magnetic order, a distortion shifts atoms by up to 0.04 Å, which is averaged out in the structure that is given.", "Without a U, the gap in r²SCAN of a compound with moments on an open d shell can be several times too narrow."]}, "run_times": {"this_property": ["r²SCAN relaxation in a fixed cell, 7 runs (40 atoms, 60 k-points, spin-polarised): from 84 s (1 step) to 3.6 min (5 steps) on 16 vCPUs (AMD EPYC), summing to 20 min.", "r²SCAN single point with band energies, 3 runs (40 atoms, 60 k-points, bands at 29 k-points, spin-polarised): 1.7 to 2.1 min each on 16 vCPUs (AMD EPYC), summing to 5.9 min.", "Together these used 6.9 vCPU-hours."]}}